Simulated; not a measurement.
{"formula": "Rb2ThS3", "space_group": "C2/m", "property": "relaxed structure and formation energy", "method": {"name": "r²SCAN+rVV10", "program": "our DFT code"}, "notes": ["A learned potential took the relaxation's first steps, and DFT finished it. No distortion of lower symmetry was looked for, except any that an order of spins or orbitals brings, so the crystal may be unstable against one.", "The values with spin–orbit coupling rest on a further run, with no atom moved. All the others leave it out. In our tests on ThN and ThTe, the coupling raised the formation energy by 0.01 eV per atom in our DFT code, but by 0.06 and 0.03 in VASP.", "The hull is built from a list of measured and predicted phases of these elements, in the same method. Most of those were relaxed by a learned potential and then loosely by DFT, which in a few left the potential's cell as it was.", "In our tests the cohesive energies of Th to Cm missed by up to 1 eV per atom.", "A label such as Rb1 counts that element's sites, in the structure's order.", "The formation energy is relative to bcc Rb, fcc Th and orthorhombic S₈.", "Our list of phases has no other structure of this formula, so none was compared.", "Thorium has no stable isotope, so this crystal is radioactive.", "The gap in r²SCAN+rVV10 is typically 20 to 30% too narrow, by our tests."], "values": {"formation_energy_eV_per_atom": -1.954, "energy_above_hull_meV_per_atom": 0, "cohesive_energy_eV_per_atom": 4.83, "band_gap_eV": 3.24, "gap_is_direct": false, "least_direct_gap_eV": 3.38, "density_g_per_cm3": 4.47, "volume_Å3_per_atom": 30.93, "magnetic_order": "none", "formation_energy_with_spin_orbit_eV_per_atom": -1.954, "band_gap_with_spin_orbit_eV": 3.22, "least_direct_gap_with_spin_orbit_eV": 3.35, "dimensions_of_bonding": 3, "is_polar": false, "nearest_neighbours_Å": {"Th–S": 2.81, "Rb–S": 3.16}, "neighbours": {"Rb1": "6 S (2 at 3.16 and 4 at 3.49 Å) [RbS₆ octahedron, uneven bonds, angles 75 to 105°]", "Rb2": "6 S (2 at 3.21 and 4 at 3.25 Å) [RbS₆ octahedron, angles 81 to 99°]", "Rb3": "6 S (2 at 3.22, 2 at 3.40 and 2 at 3.54 Å) [RbS₆ octahedron, angles 74 to 109°]", "Th": "6 S (2 at 2.81 and 4 at 2.82 Å) [ThS₆ octahedron, angles 79 to 98°]", "S1": "2 Th at 2.82 Å (101° apart) and 4 Rb (1 at 3.16, 1 at 3.21 and 2 at 3.40 Å)", "S2": "2 Th at 2.81 and 2.82 Å (100° apart) and 4 Rb at 3.22 to 3.54 Å"}, "shortest_distances_of_other_pairs_Å": {"Rb–Rb": 3.95}, "lowest_mixture_of_other_formulas": [{"formula": "Rb2Th2S5", "space_group": "Cmce", "share_of_atoms": 0.5, "formation_energy_eV_per_atom": -2.075, "structure_is_from": "Alexandria"}, {"formula": "Rb4ThS4", "space_group": "C2/m", "share_of_atoms": 0.5, "formation_energy_eV_per_atom": -1.66, "structure_is_from": "Alexandria"}], "energy_above_that_mixture_meV_per_atom": -86}, "structure": {"cell": {"a": 7.518, "b": 12.974, "c": 8.018, "beta": 108.35}, "sites": [["Rb", "2a", 0, 0, 0], ["Rb", "2d", 0, 0.5, 0.5], ["Rb", "4g", 0, 0.3479, 0], ["Th", "4h", 0, 0.1679, 0.5], ["S", "4i", 0.1908, 0, 0.7004], ["S", "8j", 0.2404, 0.1896, 0.2942]], "relaxed_in": "r²SCAN+rVV10", "before_relaxation": {"source": "a calculated one from the Alexandria database", "space_group": "C2/m", "cell": {"a": 7.589, "b": 13.123, "c": 8.149, "beta": 108.51}, "sites": [["Rb", "2a", 0, 0, 0], ["Rb", "2d", 0, 0.5, 0.5], ["Rb", "4g", 0, 0.3451, 0], ["Th", "4h", 0, 0.1675, 0.5], ["S", "4i", 0.1869, 0, 0.6989], ["S", "8j", 0.2397, 0.1913, 0.299]]}}, "notes_on_the_results": {"notes": ["Through its 6 S, Th shares edges with 3 Th. That count leaves out Rb.", "The relaxed crystal is itself among the listed phases, one from Alexandria.", "No moments survive from a start with parallel spins.", "The band gap is indirect, from Γ to the zone-boundary point k = (0, 1, 0). The least direct gap lies at the zone-boundary point k = (0, 1, 0). Here k is in the reciprocal axes of the conventional cell."], "on_the_method": {"known_error": "On compounds with a large volume per atom in our tests, it missed measured formation enthalpies by 0.06 eV per atom and volumes by 1.7% on average. Its competing phases and elements may have used any of our builds. Put on one zero, their energies agreed within 0.13 meV per atom in nine of ten, but about one magnetic run in fifty ended in another state."}}, "run_times": {"relaxation_and_ground_state": ["The learned potential PET-MAD, first guess at the structure, which DFT may not use (12 atoms): 17 s on 4 vCPUs (AMD EPYC).", "Our DFT code, r²SCAN+rVV10 single point, 2 runs (12 atoms, 3×3×3 k-mesh): 12 s and 22 s (spin-polarised) on 4 vCPUs (Intel Xeon).", "Our DFT code, r²SCAN+rVV10 single point (12 atoms, 5×5×5 k-mesh): 16 s on 16 vCPUs (Intel Xeon).", "Our DFT code, r²SCAN+rVV10 relaxation (12 atoms, 3×3×3 k-mesh, 5 steps): 12 s on 16 vCPUs (Intel Xeon).", "Our DFT code, r²SCAN+rVV10 single point with band energies (12 atoms, 3×3×3 k-mesh, bands at 77 k-points): 8 s on 16 vCPUs (Intel Xeon).", "Our DFT code, r²SCAN+rVV10 single point with band energies (12 atoms, 3×3×3 k-mesh, bands at 10 k-points): 13 s on 4 vCPUs (Intel Xeon).", "Our DFT code, r²SCAN+rVV10+SOC single point with band energies (12 atoms, 3×3×3 k-mesh, bands at 11 k-points): 12 s on 16 vCPUs (Intel Xeon).", "Together these used 17 vCPU-minutes."]}}